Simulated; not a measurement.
{"formula": "TiVBi", "space_group": "I4/mmm", "property": "one free layer's structure and bands, and the energy to peel it off the crystal", "method": {"name": "r²SCAN+rVV10", "program": "dft", "known_error": "Layers with moments or a Hubbard U are all but untested against measurement, and in our tests of r²SCAN+rVV10 on others its exfoliation energies lay within the wide scatter of measurements for three crystals and 35% under the one measurement for a fourth, and of gapless layers only graphene has been compared, whose work function it put 0.3 eV too low."}, "notes": ["The layer's values leave out spin–orbit coupling.", "The free layer keeps the order of spins that it has within the crystal, and no other was tried.", "r²SCAN can give a metal moments that the real one lacks, so the layer's may be false, and so may the bands that it has with them.", "The layer was relaxed with about 14 Å of vacuum between its images, keeping its symmetry, and wasn't tested for distortions or unstable vibrations. Its cell is converged to about 0.3% by its stress, with any steps made between relaxations in fixed cells.", "The space group and the ground state are the bulk crystal's, as are the sizes of the errors in the later notes, though their warnings about the method hold for the layer too.", "The remaining notes are on the crystal's structure and ground state.", "r²SCAN+rVV10 can give a metal moments that are too large, or that the real one lacks, and can choose the wrong order."], "caution": "Some of these results are doubtful; see the notes after them.", "values": {"exfoliation_energy_meV_per_Å2": 24.3, "exfoliation_energy_meV_per_atom": 46, "exfoliation_energy_from_a_better_stacking_meV_per_Å2": 33.0, "layer_band_gap_eV": 0.0, "layer_states_at_fermi_level_per_eV_per_atom": 0.64, "layer_work_function_eV": 4.15, "layer_magnetic_order": "antiferromagnetic", "layer_thickness_between_outermost_nuclei_Å": 7.53, "layer_strain_when_freed_percent": 0.7, "layer_spacing_in_the_crystal_Å": 11.45, "shortest_contact_between_layers_Å": 3.78}, "structure": {"free_layer": {"layer_group_in_its_standard_setting": "p4/nmm", "cell": {"a": 3.393, "b": 3.393, "gamma": 90.0}, "columns": ["element", "x", "y", "height_Å", "moment_within_its_sphere_μB"], "atoms": [["Ti", 0.5, 0.5, -1.999, 0.46], ["Ti", 0.0, 0.0, 1.999, -0.46], ["V", 0.0, 0.0, -0.639, -1.5], ["V", 0.5, 0.5, 0.639, 1.5], ["Bi", 0.0, 0.0, -3.765, -0.01], ["Bi", 0.5, 0.5, 3.765, 0.01]], "relaxed_in": "r²SCAN+rVV10"}, "bulk_crystal": {"cell": {"a": 3.369, "c": 22.9}, "sites": [["Ti", "4e", 0, 0, 0.1623], ["V", "4e", 0, 0, 0.2781], ["Bi", "4e", 0, 0, 0.4175]], "relaxed_in": "r²SCAN+rVV10", "starting_structure": "a calculated one from the Alexandria database"}}, "ground_state": {"method": "r²SCAN+rVV10", "program": "dft", "energy_above_hull_meV_per_atom": 112, "magnetic_order": "antiferromagnetic"}, "notes_on_the_results": {"notes": ["By an estimate from runs of rigid layers, the crystal would gain 8.7 meV/Å² by sliding its layers to another stacking.", "The shortest contact between the crystal's layers is Bi–Bi, which may be partly a chemical bond, unlike those in the van der Waals crystals of our tests."]}, "run_times": {"this_property": ["r²SCAN+rVV10 single point, 11 runs (12 atoms, 867 k-points, spin-polarised): 17 s to 3.5 min each on 16 vCPUs, summing to 17 min.", "r²SCAN+rVV10 single point, 2 runs (6 atoms, spin-polarised, cell with vacuum): 44 s (289 k-points) and 49 s (256 k-points) on 4 vCPUs (Intel Xeon).", "r²SCAN+rVV10 relaxation in a fixed cell, 3 runs (6 atoms, 289 k-points, spin-polarised, cell with vacuum): from 13 s to 43 s (both of those: 4 steps) on 16 vCPUs, summing to 73 s.", "r²SCAN+rVV10 single point with band energies (6 atoms, 256 k-points, bands at 100 k-points, spin-polarised, cell with vacuum): 28 s on 16 vCPUs (Intel Xeon).", "Together these used 5.0 vCPU-hours."]}}